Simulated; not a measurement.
{"subject": "A step of wet etching: the Si–Si bond of SiH₂(OH)–Si(SiH₃)₂GeH₃, attacked in water by HF, with 3 further water molecules", "context": "The cluster is a free molecule that stands for one site of SiGe, with no lattice to hold it. The etchant is met in dilute HF. Clusters and etchants are crossed systematically, so this needn't be a workable etch, and one step's rate isn't a film's etch rate.", "cluster_smiles": "O[SiH2:1][Si:2]([SiH3])([SiH3])[GeH3]", "etchant_smiles": "[FH:3]", "numbered_atoms": "1 is the centre, 2 leaves it, and 3 or an atom like it attacks. Protons on N, O, S and halogens are free to move, so the names are of the starting forms.", "total_charge": 0, "method": {"search": "A learned potential (OrbMol-v2), with a correction for the solvent that we fitted to DFT, searched at random for the complexes, intermediates and saddles, with protons passing directly or by way of the other molecules. It kept only paths on which the named etchant breaks the named bond, though a water may bind the centre too, and which leave the cluster's other bonds whole. So an attack by another of the molecules, on another bond or on a capping group may be faster. Most of that search ran on a quicker network that we taught to copy the potential, which then refined the lowest. All structures are closed shells, so no path by way of radicals, or of the solid's own electrons and holes, was searched.", "structures_and_vibrations": "B3LYP-D4 in PySCF, in a C-PCM continuum of water with SMD's radii (but at least 2 Å for metals), then converged the lowest candidates, followed each saddle downhill to both its ends by relaxations in short steps, and gave the vibrations, by differences of its forces. Its basis is def2-SVP on H to F, and def2-TZVP on heavier atoms without the main groups' f functions, with diffuse functions on N, chalcogens and halogens. Every structure, vibration and energy here is from DFT or beyond. ", "energies": "Final energies are single points by PySCF, in the def2-TZVPD basis with density fitting, in SMD's continuum of water at 25 °C, with SMD18's radii for Br and I and at least 2 Å for each metal. Elements past Kr have def2's scalar-relativistic core potentials, and there is no other relativity, no spin–orbit coupling and no counterpoise correction. The second continuum is C-PCM, with 1.2 times the van der Waals radii (1.32 Å for H, and at least 2.4 Å for metals) and no surface tensions. The values in a vacuum are on the same structures. There most ions with two or more negative charges don't bind their last electrons, which only the basis holds in. CCSD(T) is a composite estimate of its basis limit in a vacuum, with ωB97M-V's solvation energy added: Hartree–Fock in quadruple zeta, MP2's correlation extrapolated from triple and quadruple zeta (both by PySCF), and Psi4's DLPNO-CCSD(T) less its local MP2 in triple zeta, with its normal cut-offs, but for a tight one on pairs and looser ones on triples. The bases are jun-cc-pV(n+d)Z for H, B to F and Al to Cl, cc-pwCVnZ for the d block, and aug-cc-pwCVnZ less its highest diffuse shell for the heavier p block, with core potentials from Cu on. The d block's outer cores and the heavier p block's d shells are correlated, and other cores are frozen. On 14 small reactions of ours, the local approximation was 0.014 eV (0.6% of their mean size) from canonical CCSD(T) on average, and at most 0.04 eV (3%), and bound every complex a little too weakly.", "charges_and_bond_orders": "Charges, Wiberg's bond orders (both in intrinsic atomic orbitals) and frontier levels are ωB97M-V's in SMD. Atoms are numbered by their lines in that point's own structure, and angles are in degrees.", "free_energies": "A free energy adds to each method's energy the zero-point and thermal terms of a rigid rotor and harmonic oscillator, with Grimme's free-rotor entropy for soft modes, at 1 mol/L. Each state is the lowest arrangement that was found for it, with no symmetry number or entropy of conformers, so values are for one bond. Changes of conformer and of hydrogen bonds, the moves of protons away from an intermediate's centre or within the reactants' and products' complexes, and a metal's uptake of water are all taken to be fast.", "barriers_and_rates": "The barrier is the largest rise in free energy along the path, from the separate reactants, their complex, or any intermediate that is reached before that rise's top. B3LYP-D4, with estimated thermal terms, judges which minima off the path are so reached. But where such a minimum seemed deep enough to raise the barrier, and its way in lay within about 30 kJ/mol of that top, ωB97M-V at 25 °C settles it for all methods. Every method's barrier is along the path that is lowest by ωB97M-V, which needn't be its own lowest. Rates are Eyring's, with no tunnelling or recrossing. The continuum is that of pure water at 25 °C at every temperature, which is a rough stand-in for a hot or concentrated bath, and its own entropy is counted in the energy. Bringing molecules together costs a gas's entropy here, so a barrier from the separate reactants probably grows too fast with temperature, by roughly 15 kJ/mol in 100 K, and these rates give no reliable activation energy."}, "known_errors": "These calculations missed their check against measurements, in every method. On 31 measured rates of molecules in water, ωB97M-V's barriers are 13 kJ/mol (17%) off on average, which is over a hundredfold in rate. It orders 49 of 53 clearly different pairs of molecules' rates rightly, but its differences are about as far off as the measured ones are large. Against 19 etch rates of Si, Ge and their compounds, each taken as one site's barrier, it's 27 kJ/mol (30%) off, and orders only 16 of 21 clear pairs rightly, so it doesn't predict selectivities. Its 22 activation energies are 30 kJ/mol (51%) too low on average. No molecule tested an oxidation, fluoride's attack on Si, or any bond of Si or Ge but Si–O, and nothing tested HfO₂, ZrO₂, a low-k film or any III–V compound but AlN. For Si–Si and Si–H bonds, ωB97M-V's barriers are 4 kJ/mol (5%) off on average against five etch rates of silicon, in baths with no oxidant. In our own tests, three new searches in place of the one, with an earlier and less thorough way of following them up, moved 102 barriers by 4 kJ/mol (6%) on average, 13 of them by over 10, and by at most 26. Converging and vibrating the structures again in a triple-zeta basis on every atom moved 21 smaller cases' barriers by 1.2 kJ/mol (1.4%) on average, and by at most 4. The forces leave out the grid's response. Adding it, on a finer grid, moved 34 structures' free energies by 0.3 kJ/mol on average (0.4% of a typical barrier), and by at most 3.", "separate_reactants": {"about": "The zero of every level is the cluster alone at 1 mol/L, and the etchant together with its waters at 1 mol/L, each in the continuum.", "cluster": {"centre": "Si2", "centre's_charge": 0.91, "centre's_neighbours": [{"atoms": "Si2–Si3", "group": "Si(Ge)(Si)(Si), which leaves", "length_ang": 2.344, "bond_order": 0.94, "charge": -0.2}, {"atoms": "Si2–O1", "group": "OH", "length_ang": 1.67, "bond_order": 0.75, "charge": -0.91, "hydrogen_bonds_accepted": 0, "angle_from_the_leaving_atom": 111}, {"atoms": "Si2–H8", "group": "H", "length_ang": 1.489, "bond_order": 0.9, "charge": -0.17, "angle_from_the_leaving_atom": 110}, {"atoms": "Si2–H9", "group": "H", "length_ang": 1.483, "bond_order": 0.93, "charge": -0.15, "angle_from_the_leaving_atom": 112}], "highest_filled_eV": -9.408, "lowest_empty_eV": 0.672}, "etchant_with_its_waters": {"molecules": "HF + 3 H₂O", "highest_filled_eV": -11.694}}, "mechanism": "associative: the centre takes a new group, and the bond breaks afterwards", "lowest_path_found": [{"point": "the reactants' complex", "molecules": "GeSi₄H₁₂O + HF + 3 H₂O", "free_energy_at_25_C_kJ_per_mol": {"ωB97M-V": 22.7, "PBE0-D3(BJ)": 17.0, "r²SCAN-D4": 18.6, "LC-ωPBE-D3(BJ)": 21.6, "ωB97M-V in C-PCM": 29.0}, "energy_without_thermal_terms_by_ωB97M-V_kJ_per_mol": -37.7, "centre": "Si2", "centre's_charge": 0.9, "centre's_neighbours": [{"atoms": "Si2–Si3", "group": "Si(Ge)(Si)(Si), which leaves", "length_ang": 2.347, "bond_order": 0.94, "charge": -0.21}, {"atoms": "Si2–O1", "group": "OH", "length_ang": 1.664, "bond_order": 0.75, "charge": -0.9, "hydrogen_bonds_accepted": 1, "angle_from_the_leaving_atom": 112}, {"atoms": "Si2–H12", "group": "H", "length_ang": 1.489, "bond_order": 0.91, "charge": -0.16, "angle_from_the_leaving_atom": 109}, {"atoms": "Si2–H13", "group": "H", "length_ang": 1.484, "bond_order": 0.93, "charge": -0.15, "angle_from_the_leaving_atom": 111}]}, {"point": "saddle 1", "what": "Between the two ends of its descents, Si2–F7 forms, H25 moves from F7 to O8 and H29 moves from O8 to O10.", "unstable_mode_per_cm": "532i", "that_mode_mostly_changes": ["O10–H29", "O8–H29"], "free_energy_at_25_C_kJ_per_mol": {"ωB97M-V": 53.6, "PBE0-D3(BJ)": 55.3, "r²SCAN-D4": 49.0, "LC-ωPBE-D3(BJ)": 53.7, "ωB97M-V in C-PCM": 66.1}, "energy_without_thermal_terms_by_ωB97M-V_kJ_per_mol": -9.7, "centre": "Si2", "centre's_charge": 0.94, "centre's_neighbours": [{"atoms": "Si2–Si3", "group": "Si(Ge)(Si)(Si), which leaves", "length_ang": 2.369, "bond_order": 0.91, "charge": -0.19}, {"atoms": "Si2–O1", "group": "OH", "length_ang": 1.779, "bond_order": 0.55, "charge": -0.91, "hydrogen_bonds_accepted": 1, "angle_from_the_leaving_atom": 97}, {"atoms": "Si2–F7", "group": "F", "length_ang": 1.949, "bond_order": 0.31, "charge": -0.65, "hydrogen_bonds_accepted": 1, "angle_from_the_leaving_atom": 86}, {"atoms": "Si2–H12", "group": "H", "length_ang": 1.486, "bond_order": 0.9, "charge": -0.18, "angle_from_the_leaving_atom": 114}, {"atoms": "Si2–H13", "group": "H", "length_ang": 1.48, "bond_order": 0.9, "charge": -0.18, "angle_from_the_leaving_atom": 126}], "other_changing_bonds": [{"atoms": "F7–H25", "length_ang": 1.513, "bond_order": 0.16}, {"atoms": "O8–H29", "length_ang": 1.196, "bond_order": 0.43}, {"atoms": "O10–H29", "length_ang": 1.224, "bond_order": 0.41}]}, {"point": "intermediate 1", "what": "an adduct", "molecules": "GeSi₄H₁₂OF⁻ + H₃O⁺ + 2 H₂O", "free_energy_at_25_C_kJ_per_mol": {"ωB97M-V": 49.0, "PBE0-D3(BJ)": 49.3, "r²SCAN-D4": 44.1, "LC-ωPBE-D3(BJ)": 52.8, "ωB97M-V in C-PCM": 61.6}, "energy_without_thermal_terms_by_ωB97M-V_kJ_per_mol": -18.3, "centre": "Si2", "centre's_charge": 1.01, "centre's_neighbours": [{"atoms": "Si2–Si3", "group": "Si(Ge)(Si)(Si), which leaves", "length_ang": 2.365, "bond_order": 0.89, "charge": -0.19}, {"atoms": "Si2–O1", "group": "OH", "length_ang": 1.735, "bond_order": 0.63, "charge": -0.84, "hydrogen_bonds_accepted": 1, "angle_from_the_leaving_atom": 121}, {"atoms": "Si2–F7", "group": "F", "length_ang": 1.814, "bond_order": 0.36, "charge": -0.65, "hydrogen_bonds_accepted": 1, "angle_from_the_leaving_atom": 90}, {"atoms": "Si2–H12", "group": "H", "length_ang": 1.547, "bond_order": 0.79, "charge": -0.29, "angle_from_the_leaving_atom": 92}, {"atoms": "Si2–H13", "group": "H", "length_ang": 1.494, "bond_order": 0.88, "charge": -0.2, "angle_from_the_leaving_atom": 118}]}, {"point": "saddle 2", "what": "Between the two ends of its descents, Si2–Si3 breaks.", "unstable_mode_per_cm": "50i", "that_mode_mostly_changes": ["Si2–Si3"], "free_energy_at_25_C_kJ_per_mol": {"ωB97M-V": 53.3, "PBE0-D3(BJ)": 60.5, "r²SCAN-D4": 57.4, "LC-ωPBE-D3(BJ)": 78.6, "ωB97M-V in C-PCM": 64.3}, "energy_without_thermal_terms_by_ωB97M-V_kJ_per_mol": -5.3, "centre": "Si2", "centre's_charge": 1.41, "centre's_neighbours": [{"atoms": "Si2–Si3", "group": "Si(Ge)(Si)(Si), which leaves", "length_ang": 3.418, "bond_order": 0.11, "charge": -0.49}, {"atoms": "Si2–O1", "group": "OH", "length_ang": 1.662, "bond_order": 0.7, "charge": -0.87, "hydrogen_bonds_accepted": 1, "angle_from_the_leaving_atom": 72}, {"atoms": "Si2–F7", "group": "F", "length_ang": 1.634, "bond_order": 0.6, "charge": -0.58, "hydrogen_bonds_accepted": 1, "angle_from_the_leaving_atom": 170}, {"atoms": "Si2–H12", "group": "H", "length_ang": 1.47, "bond_order": 0.87, "charge": -0.19, "angle_from_the_leaving_atom": 71}, {"atoms": "Si2–H13", "group": "H", "length_ang": 1.471, "bond_order": 0.89, "charge": -0.18, "angle_from_the_leaving_atom": 84}], "other_imaginary_modes_counted_as_real_per_cm": ["26i"]}, {"point": "intermediate 2", "what": "an intermediate with the bond broken and a new group on the centre", "molecules": "GeSi₃H₉⁻ + SiH₃OF + H₃O⁺ + 2 H₂O", "free_energy_at_25_C_kJ_per_mol": {"ωB97M-V": 42.7, "PBE0-D3(BJ)": 48.2, "r²SCAN-D4": 41.2, "LC-ωPBE-D3(BJ)": 65.8, "ωB97M-V in C-PCM": 52.0}, "energy_without_thermal_terms_by_ωB97M-V_kJ_per_mol": -16.7, "centre": "Si2", "centre's_charge": 1.45, "centre's_neighbours": [{"atoms": "Si2–Si3", "group": "Si(Ge)(Si)(Si), which leaves", "length_ang": 4.778, "bond_order": 0, "charge": -0.44}, {"atoms": "Si2–O1", "group": "OH", "length_ang": 1.633, "bond_order": 0.79, "charge": -0.9, "hydrogen_bonds_accepted": 1, "angle_from_the_leaving_atom": 66}, {"atoms": "Si2–F7", "group": "F", "length_ang": 1.629, "bond_order": 0.61, "charge": -0.6, "hydrogen_bonds_accepted": 0, "angle_from_the_leaving_atom": 146}, {"atoms": "Si2–H12", "group": "H", "length_ang": 1.471, "bond_order": 0.89, "charge": -0.18, "angle_from_the_leaving_atom": 107}, {"atoms": "Si2–H13", "group": "H", "length_ang": 1.472, "bond_order": 0.87, "charge": -0.2, "angle_from_the_leaving_atom": 54}]}, {"point": "saddle 3", "what": "Between the two ends of its descents, H27 moves from O9 to Si3.", "unstable_mode_per_cm": "199i", "that_mode_mostly_changes": ["Si3–H27", "O9–H27"], "free_energy_at_25_C_kJ_per_mol": {"ωB97M-V": 41.8, "PBE0-D3(BJ)": 46.3, "r²SCAN-D4": 37.8, "LC-ωPBE-D3(BJ)": 62.8, "ωB97M-V in C-PCM": 49.1}, "energy_without_thermal_terms_by_ωB97M-V_kJ_per_mol": -14.2, "note": "By ωB97M-V, with the thermal terms, it lies under a neighbouring minimum, and so is no barrier from that side.", "centre": "Si2", "centre's_charge": 1.45, "centre's_neighbours": [{"atoms": "Si2–Si3", "group": "Si(Ge)(Si)(Si), which leaves", "length_ang": 4.73, "bond_order": 0, "charge": -0.4}, {"atoms": "Si2–O1", "group": "OH", "length_ang": 1.632, "bond_order": 0.79, "charge": -0.9, "hydrogen_bonds_accepted": 1, "angle_from_the_leaving_atom": 65}, {"atoms": "Si2–F7", "group": "F", "length_ang": 1.629, "bond_order": 0.61, "charge": -0.6, "hydrogen_bonds_accepted": 0, "angle_from_the_leaving_atom": 146}, {"atoms": "Si2–H12", "group": "H", "length_ang": 1.471, "bond_order": 0.89, "charge": -0.18, "angle_from_the_leaving_atom": 107}, {"atoms": "Si2–H13", "group": "H", "length_ang": 1.473, "bond_order": 0.87, "charge": -0.2, "angle_from_the_leaving_atom": 55}], "other_changing_bonds": [{"atoms": "Si3–H27", "length_ang": 1.973, "bond_order": 0.37}, {"atoms": "O9–H27", "length_ang": 1.127, "bond_order": 0.52}]}, {"point": "the products' complex", "molecules": "GeSi₃H₁₀ + SiH₃OF + 3 H₂O", "free_energy_at_25_C_kJ_per_mol": {"ωB97M-V": -83.3, "PBE0-D3(BJ)": -61.5, "r²SCAN-D4": -72.7, "LC-ωPBE-D3(BJ)": -69.0, "ωB97M-V in C-PCM": -75.4}, "energy_without_thermal_terms_by_ωB97M-V_kJ_per_mol": -139.5, "centre": "Si2", "centre's_charge": 1.44, "centre's_neighbours": [{"atoms": "Si2–Si3", "group": "SiH(Ge)(Si)(Si), which leaves", "length_ang": 4.023, "bond_order": 0, "charge": 0.04}, {"atoms": "Si2–O1", "group": "OH", "length_ang": 1.627, "bond_order": 0.81, "charge": -0.91, "hydrogen_bonds_accepted": 1}, {"atoms": "Si2–F7", "group": "F", "length_ang": 1.629, "bond_order": 0.61, "charge": -0.6, "hydrogen_bonds_accepted": 0}, {"atoms": "Si2–H12", "group": "H", "length_ang": 1.472, "bond_order": 0.89, "charge": -0.19}, {"atoms": "Si2–H13", "group": "H", "length_ang": 1.475, "bond_order": 0.87, "charge": -0.2}]}], "barrier": {"at_25_C_kJ_per_mol": {"ωB97M-V": 53.6, "PBE0-D3(BJ)": 60.5, "r²SCAN-D4": 57.4, "LC-ωPBE-D3(BJ)": 78.6, "ωB97M-V in C-PCM": 66.1}, "range_over_the_methods_kJ_per_mol": 25.0, "that_range_as_percent_of_ωB97M-V's_barrier": 47, "by_ωB97M-V_it_runs": "from the separate reactants to saddle 1", "its_parts_by_ωB97M-V_kJ_per_mol": {"energy_in_a_vacuum": 7.6, "the_continuum": -17.3, "zero_point_energy": 6.0, "thermal_enthalpy": -3.5, "minus_T_times_entropy": 60.8}, "the_same_rise_by_the_structures'_B3LYP-D4_kJ_per_mol": 67.4}, "rates": [{"celsius": 25, "barrier_by_ωB97M-V_kJ_per_mol": 53.6, "log10_of_the_rate_per_second_with_1_mol_per_L_of_etchant": {"ωB97M-V": 3.4, "PBE0-D3(BJ)": 2.2, "r²SCAN-D4": 2.7, "LC-ωPBE-D3(BJ)": -1.0, "ωB97M-V in C-PCM": 1.2}, "log10_of_the_dilute_rate_constant_from_the_separate_reactants_by_ωB97M-V_L_per_mol_s": 3.4}, {"celsius": 80, "barrier_by_ωB97M-V_kJ_per_mol": 64.6, "log10_of_the_rate_per_second_with_1_mol_per_L_of_etchant": {"ωB97M-V": 3.3, "PBE0-D3(BJ)": 2.5, "r²SCAN-D4": 2.9, "LC-ωPBE-D3(BJ)": -0.2, "ωB97M-V in C-PCM": 1.5}}], "another_path": {"mechanism": "associative: the centre takes a new group, and the bond breaks afterwards", "points": ["the reactants' complex", {"point": "saddle 4", "what": "Between the two ends of its descents, Si2–F7 forms, H23 moves from F7 to O10, H25 moves from O8 to O1 and H28 moves from O10 to O8.", "unstable_mode_per_cm": "486i", "that_mode_mostly_changes": ["O8–H28", "O10–H28"], "free_energy_at_25_C_kJ_per_mol": {"ωB97M-V": 60.0, "PBE0-D3(BJ)": 59.8, "r²SCAN-D4": 52.1, "LC-ωPBE-D3(BJ)": 62.0, "ωB97M-V in C-PCM": 76.5}, "energy_without_thermal_terms_by_ωB97M-V_kJ_per_mol": 1.9, "centre": "Si2", "centre's_charge": 0.98, "centre's_neighbours": [{"atoms": "Si2–Si3", "group": "Si(Ge)(Si)(Si), which leaves", "length_ang": 2.361, "bond_order": 0.89, "charge": -0.19}, {"atoms": "Si2–O1", "group": "OH", "length_ang": 1.708, "bond_order": 0.67, "charge": -0.87, "hydrogen_bonds_accepted": 1, "angle_from_the_leaving_atom": 120}, {"atoms": "Si2–F7", "group": "F", "length_ang": 1.904, "bond_order": 0.3, "charge": -0.64, "hydrogen_bonds_accepted": 1, "angle_from_the_leaving_atom": 88}, {"atoms": "Si2–H12", "group": "H", "length_ang": 1.542, "bond_order": 0.8, "charge": -0.28, "angle_from_the_leaving_atom": 94}, {"atoms": "Si2–H13", "group": "H", "length_ang": 1.492, "bond_order": 0.88, "charge": -0.2, "angle_from_the_leaving_atom": 119}], "other_changing_bonds": [{"atoms": "O1–H25", "length_ang": 1.571, "bond_order": 0.17}, {"atoms": "F7–H23", "length_ang": 1.501, "bond_order": 0.16}, {"atoms": "O8–H28", "length_ang": 1.252, "bond_order": 0.38}, {"atoms": "O10–H28", "length_ang": 1.171, "bond_order": 0.46}], "other_imaginary_modes_counted_as_real_per_cm": ["54i"]}, {"point": "intermediate 3", "what": "an adduct", "molecules": "GeSi₄H₁₃OF + 3 H₂O", "free_energy_at_25_C_kJ_per_mol": {"ωB97M-V": 10.9, "PBE0-D3(BJ)": 18.9, "r²SCAN-D4": 19.3, "LC-ωPBE-D3(BJ)": 16.2, "ωB97M-V in C-PCM": 16.8}, "energy_without_thermal_terms_by_ωB97M-V_kJ_per_mol": -54.2, "centre": "Si2", "centre's_charge": 0.94, "centre's_neighbours": [{"atoms": "Si2–Si3", "group": "Si(Ge)(Si)(Si), which leaves", "length_ang": 2.353, "bond_order": 0.94, "charge": -0.18}, {"atoms": "Si2–O1", "group": "OH₂", "length_ang": 2.133, "bond_order": 0.29, "charge": -0.74, "hydrogen_bonds_accepted": 0, "angle_from_the_leaving_atom": 91}, {"atoms": "Si2–F7", "group": "F", "length_ang": 1.712, "bond_order": 0.48, "charge": -0.65, "hydrogen_bonds_accepted": 0, "angle_from_the_leaving_atom": 96}, {"atoms": "Si2–H12", "group": "H", "length_ang": 1.479, "bond_order": 0.91, "charge": -0.17, "angle_from_the_leaving_atom": 118}, {"atoms": "Si2–H13", "group": "H", "length_ang": 1.479, "bond_order": 0.91, "charge": -0.17, "angle_from_the_leaving_atom": 120}]}, {"point": "saddle 5", "what": "Between the two ends of its descents, Si2–Si3 breaks and H26 moves from O1 to O9.", "unstable_mode_per_cm": "73i", "that_mode_mostly_changes": ["Si2–Si3"], "free_energy_at_25_C_kJ_per_mol": {"ωB97M-V": 60.7, "PBE0-D3(BJ)": 67.6, "r²SCAN-D4": 62.3, "LC-ωPBE-D3(BJ)": 85.3, "ωB97M-V in C-PCM": 69.5}, "energy_without_thermal_terms_by_ωB97M-V_kJ_per_mol": 2.2, "centre": "Si2", "centre's_charge": 1.38, "centre's_neighbours": [{"atoms": "Si2–Si3", "group": "Si(Ge)(Si)(Si), which leaves", "length_ang": 3.206, "bond_order": 0.2, "charge": -0.47}, {"atoms": "Si2–O1", "group": "OH", "length_ang": 1.656, "bond_order": 0.72, "charge": -0.87, "hydrogen_bonds_accepted": 1, "angle_from_the_leaving_atom": 91}, {"atoms": "Si2–F7", "group": "F", "length_ang": 1.645, "bond_order": 0.57, "charge": -0.61, "hydrogen_bonds_accepted": 0, "angle_from_the_leaving_atom": 170}, {"atoms": "Si2–H12", "group": "H", "length_ang": 1.47, "bond_order": 0.87, "charge": -0.2, "angle_from_the_leaving_atom": 77}, {"atoms": "Si2–H13", "group": "H", "length_ang": 1.47, "bond_order": 0.87, "charge": -0.19, "angle_from_the_leaving_atom": 69}], "other_changing_bonds": [{"atoms": "O1–H26", "length_ang": 1.546, "bond_order": 0.17}, {"atoms": "O9–H26", "length_ang": 1.025, "bond_order": 0.65}]}, "intermediate 2", "saddle 3", "the products' complex"], "barrier_at_25_C_kJ_per_mol": {"ωB97M-V": 60.7, "PBE0-D3(BJ)": 67.6, "r²SCAN-D4": 62.3, "LC-ωPBE-D3(BJ)": 85.3, "ωB97M-V in C-PCM": 76.5}}, "net_reaction": {"about": "That bond's reaction with the neutral reagent, between separate molecules in the continuum with no explicit water, each at 1 mol/L but for water, which is pure. Against eight measured equilibria, ωB97M-V's net reactions are 28 kJ/mol (109%) too favourable for the four in which HF replaces a borate's OH, and 6 (47%) off on average for the rest. Against the NBS tables (Wagman et al., J. Phys. Chem. Ref. Data 11, Suppl. 2, 1982), ωB97M-V in SMD hydrates a lone HF 14 kJ/mol (43%) too weakly, and a water 4 kJ/mol (16%) too strongly, which by itself makes the side with HF too high.", "smiles": "F + O[SiH2][Si]([SiH3])([SiH3])[GeH3] >> O[SiH2]F + [SiH3][SiH]([SiH3])[GeH3]", "free_energy_at_25_C_kJ_per_mol": {"ωB97M-V": -137.3, "PBE0-D3(BJ)": -113.3, "r²SCAN-D4": -131.1, "LC-ωPBE-D3(BJ)": -120.1, "CCSD(T)": -132.6, "ωB97M-V in C-PCM": -139.6}, "energy_without_thermal_terms_by_ωB97M-V_kJ_per_mol": -127.2}, "other_saddles_or_held_points": {"about": "These are the structures' own B3LYP-D4 energies, with no thermal terms, above the reactants' complex. None is on the paths above.", "list": [{"between": ["intermediate 3", "intermediate 1"], "is_a_saddle": true, "energy_kJ_per_mol": 59.2, "changing_bonds_ang": ["O–H 1.64", "O–H 1.23", "O–H 1.19"]}]}, "starts_in_the_search": 9172, "series": ["SiH₂(OH) bound to a larger piece of Si or SiGe, in which what changes is the group that leaves", "SiH₂(OH)–Si(SiH₃)₂GeH₃ with each etchant"], "structures_ang": {"the separate cluster": ["O -2.854 1.189 0.483", "Si -1.349 1.243 1.203", "Si 0.197 -0.092 0.053", "Si 2.284 0.007 1.115", "Si -0.576 -2.304 0.003", "Ge 0.383 0.737 -2.188", "H -2.910 1.343 -0.472", "H -0.854 2.646 1.270", "H -1.579 0.760 2.586", "H 2.190 -0.510 2.506", "H 3.279 -0.813 0.375", "H 2.776 1.410 1.167", "H -0.735 -2.834 1.384", "H -1.895 -2.376 -0.681", "H 0.379 -3.178 -0.728", "H 0.955 2.170 -2.187", "H 1.315 -0.161 -3.027", "H -1.004 0.766 -2.863"], "the reactants' complex": ["O -0.516 -1.242 -1.830", "Si -0.930 -1.988 -0.401", "Si -0.422 -0.675 1.477", "Si -1.855 1.173 1.633", "Si -0.676 -1.997 3.398", "Ge 1.844 0.098 1.369", "F 2.343 1.835 -2.676", "O -1.644 1.184 -2.387", "O 2.077 -0.856 -2.300", "O 0.370 2.755 -1.668", "H 0.459 -1.092 -2.005", "H -0.228 -3.297 -0.289", "H -2.391 -2.237 -0.483", "H -1.730 1.811 2.972", "H -1.519 2.191 0.604", "H -3.272 0.761 1.445", "H -2.062 -2.529 3.500", "H -0.395 -1.194 4.617", "H 0.264 -3.149 3.368", "H 2.778 -1.016 0.850", "H 2.334 0.526 2.769", "H 1.963 1.309 0.424", "H 1.497 2.238 -2.232", "H -1.278 0.276 -2.249", "H -1.846 1.240 -3.333", "H 2.229 0.106 -2.429", "H 2.586 -1.084 -1.505", "H -0.412 2.188 -1.939", "H 0.434 2.665 -0.703"], "saddle 1": ["O -0.708 2.529 -0.160", "Si 0.798 1.660 0.218", "Si 0.402 -0.195 -1.201", "Si 2.231 -1.648 -1.349", "Si -0.063 0.554 -3.375", "Ge -1.486 -1.536 -0.586", "F 2.309 0.636 0.901", "O 1.237 -0.963 2.539", "O -2.387 1.273 1.555", "O -0.998 -0.275 3.157", "H -1.859 1.761 0.867", "H 1.781 2.638 -0.318", "H 0.458 1.748 1.656", "H 3.484 -0.921 -1.690", "H 2.452 -2.375 -0.069", "H 2.015 -2.676 -2.406", "H -1.132 1.593 -3.360", "H 1.140 1.164 -4.008", "H -0.524 -0.553 -4.257", "H -1.366 -2.084 0.852", "H -2.814 -0.752 -0.685", "H -1.602 -2.752 -1.535", "H -0.940 2.656 -1.092", "H 1.189 -1.828 2.098", "H 1.708 -0.331 1.897", "H -3.020 0.735 1.054", "H -1.492 0.321 2.499", "H -0.941 0.221 3.990", "H 0.130 -0.599 2.809"], "intermediate 1": ["O -1.464 -2.015 0.450", "Si 0.256 -1.995 0.679", "Si 1.472 0.034 0.667", "Si 3.019 0.293 -1.071", "Si 2.582 0.312 2.711", "Ge -0.056 1.873 0.501", "F 0.340 -2.047 -1.133", "O -2.747 -0.799 -1.360", "O -3.872 1.258 -0.253", "O -0.707 -0.312 -2.835", "H -1.941 -1.978 1.292", "H 0.060 -1.942 2.212", "H 1.016 -3.281 0.693", "H 3.822 1.540 -0.927", "H 3.977 -0.848 -1.111", "H 2.337 0.353 -2.393", "H 1.615 0.433 3.837", "H 3.469 -0.848 3.009", "H 3.432 1.535 2.717", "H 0.600 3.211 0.916", "H -0.587 2.051 -0.939", "H -1.284 1.665 1.420", "H -0.171 -0.923 -2.273", "H -3.172 0.030 -0.951", "H -2.245 -1.309 -0.604", "H -4.169 1.924 -0.894", "H -3.220 1.718 0.302", "H -2.011 -0.507 -2.011", "H -0.351 0.573 -2.653"], "saddle 2": ["O 1.331 0.173 1.514", "Si 1.125 1.704 0.901", "Si 0.991 -0.496 -1.711", "Si 1.580 -2.180 -3.237", "Si 1.031 1.290 -3.237", "Ge -1.395 -0.838 -1.758", "F 0.988 2.577 2.276", "O -2.486 -1.477 1.974", "O -0.418 -0.698 3.271", "O -0.845 1.575 4.375", "H 1.421 -0.457 0.756", "H -0.148 1.898 0.191", "H 2.314 2.220 0.206", "H 1.391 -3.550 -2.665", "H 3.026 -2.110 -3.616", "H 0.836 -2.198 -4.536", "H 0.233 1.138 -4.496", "H 2.423 1.597 -3.697", "H 0.538 2.560 -2.619", "H -1.837 -2.023 -0.839", "H -2.184 0.381 -1.198", "H -2.074 -1.155 -3.125", "H -3.168 -0.787 1.929", "H -2.268 -1.672 1.044", "H -1.255 -0.994 2.748", "H -0.633 0.175 3.770", "H 0.284 -0.445 2.593", "H -0.562 1.634 5.302", "H -0.238 2.158 3.884"], "intermediate 2": ["O 1.975 -1.748 0.009", "Si 1.852 -1.929 -1.609", "Si -1.423 1.003 0.264", "Si -3.381 2.271 0.004", "Si -2.054 -0.850 -1.030", "Ge -0.036 2.174 -1.323", "F 3.351 -2.063 -2.232", "O 2.571 0.598 1.207", "O 0.399 0.070 2.634", "O 0.354 -2.439 2.126", "H 2.258 -0.883 0.407", "H 1.180 -3.210 -1.871", "H 1.259 -0.757 -2.275", "H -3.852 2.473 -1.402", "H -3.235 3.647 0.570", "H -4.541 1.661 0.725", "H -2.424 -0.581 -2.455", "H -3.234 -1.556 -0.440", "H -0.984 -1.891 -1.099", "H -0.096 3.716 -1.120", "H 1.476 1.828 -1.187", "H -0.349 1.956 -2.832", "H 1.280 0.338 2.231", "H 3.461 0.754 1.562", "H 2.398 1.326 0.583", "H 0.817 -3.008 2.760", "H -0.319 0.445 1.932", "H 0.361 -0.956 2.527", "H 0.939 -2.390 1.333"], "saddle 3": ["O 1.957 -1.729 0.020", "Si 1.872 -1.927 -1.598", "Si -1.391 0.975 0.220", "Si -3.350 2.258 0.070", "Si -2.053 -0.876 -1.059", "Ge -0.014 2.165 -1.360", "F 3.384 -2.062 -2.188", "O 2.568 0.613 1.208", "O 0.348 0.106 2.617", "O 0.309 -2.437 2.118", "H 2.239 -0.862 0.417", "H 1.209 -3.212 -1.862", "H 1.288 -0.765 -2.290", "H -3.862 2.490 -1.316", "H -3.171 3.618 0.663", "H -4.483 1.632 0.816", "H -2.466 -0.588 -2.467", "H -3.210 -1.588 -0.435", "H -0.978 -1.908 -1.168", "H -0.097 3.705 -1.159", "H 1.499 1.832 -1.216", "H -0.330 1.932 -2.864", "H 1.238 0.363 2.239", "H 3.460 0.748 1.565", "H 2.417 1.343 0.581", "H 0.769 -3.011 2.750", "H -0.372 0.473 1.832", "H 0.314 -0.911 2.529", "H 0.904 -2.377 1.335"], "the products' complex": ["O 1.924 -1.880 -0.757", "Si 1.403 -2.665 0.570", "Si -1.294 0.318 0.652", "Si -2.447 -0.671 2.436", "Si -2.750 1.428 -0.810", "Ge 0.334 1.861 1.488", "F 2.512 -3.781 0.993", "O 1.346 1.591 -2.316", "O 0.335 -0.913 -2.864", "O 3.159 0.418 -0.651", "H 2.444 -1.017 -0.671", "H 0.184 -3.421 0.236", "H 1.272 -1.774 1.738", "H -3.455 -1.649 1.947", "H -3.151 0.375 3.224", "H -1.503 -1.383 3.338", "H -3.759 0.495 -1.379", "H -3.467 2.516 -0.093", "H -1.981 2.032 -1.932", "H -0.269 2.668 2.656", "H 1.588 1.125 2.004", "H 0.769 2.858 0.395", "H -0.603 -1.004 -2.634", "H -0.613 -0.755 -0.120", "H 0.707 2.096 -1.790", "H 0.881 0.748 -2.547", "H 0.815 -1.363 -2.134", "H 2.533 0.943 -1.216", "H 3.085 0.804 0.236"], "saddle 4": ["O -1.448 -1.731 0.246", "Si 0.248 -1.646 0.426", "Si 1.342 0.437 0.230", "Si 2.787 0.647 -1.599", "Si 2.508 0.932 2.200", "Ge -0.308 2.164 -0.006", "F 0.295 -1.757 -1.474", "O -2.796 -0.280 -1.420", "O -2.951 -1.560 2.540", "O -0.976 -0.232 -3.003", "H -1.930 -1.699 1.107", "H 0.171 -1.571 1.964", "H 1.057 -2.899 0.381", "H 3.578 1.908 -1.549", "H 3.757 -0.482 -1.655", "H 2.025 0.651 -2.878", "H 1.575 1.070 3.352", "H 3.484 -0.141 2.544", "H 3.270 2.207 2.085", "H -1.595 1.822 0.780", "H 0.202 3.527 0.517", "H -0.710 2.363 -1.485", "H -0.367 -0.838 -2.459", "H -2.948 0.586 -1.007", "H -2.314 -0.847 -0.722", "H -2.830 -2.316 3.136", "H -2.673 -0.793 3.067", "H -1.905 -0.164 -2.292", "H -0.548 0.642 -3.026"], "intermediate 3": ["O 0.902 1.153 -1.271", "Si -0.518 -0.055 -2.307", "Si -1.322 -0.903 -0.264", "Si -2.432 -2.926 -0.680", "Si -2.928 0.565 0.609", "Ge 0.332 -1.290 1.421", "F -1.585 -0.957 -3.297", "O 0.488 2.875 0.762", "O 2.987 2.148 1.643", "O 3.255 0.135 -0.290", "H 0.634 1.782 -0.548", "H -0.995 1.274 -2.748", "H 0.728 -0.605 -2.885", "H -3.653 -2.714 -1.503", "H -2.851 -3.572 0.594", "H -1.550 -3.883 -1.402", "H -2.322 1.864 1.008", "H -3.985 0.845 -0.401", "H -3.583 -0.019 1.811", "H 1.529 -2.087 0.855", "H 0.870 0.023 2.020", "H -0.279 -2.121 2.571", "H 1.352 2.651 1.192", "H -0.191 2.560 1.378", "H 2.999 1.751 2.527", "H 3.149 1.399 1.027", "H 4.020 0.186 -0.885", "H 1.723 0.711 -0.946", "H 3.225 -0.787 0.012"], "saddle 5": ["O 1.609 0.475 1.356", "Si 0.247 0.280 2.277", "Si -1.406 -0.650 -0.308", "Si -1.177 -2.985 -0.415", "Si -2.348 -0.388 -2.446", "Ge -3.476 -0.598 0.924", "F 0.900 0.611 3.749", "O 1.850 0.282 -1.323", "O 3.335 2.364 1.379", "O 3.463 2.476 -1.092", "H 1.614 0.291 0.379", "H -0.771 1.330 2.128", "H -0.223 -1.106 2.414", "H -0.077 -3.397 -1.344", "H -2.368 -3.780 -0.857", "H -0.801 -3.572 0.910", "H -3.500 -1.276 -2.809", "H -1.338 -0.615 -3.529", "H -2.852 1.003 -2.675", "H -4.238 0.749 0.755", "H -4.536 -1.693 0.602", "H -3.244 -0.721 2.460", "H 2.859 1.730 -1.335", "H 0.919 0.304 -1.611", "H 2.213 -0.539 -1.693", "H 2.662 1.599 1.494", "H 3.441 2.473 0.313", "H 3.058 3.280 -1.455", "H 4.188 2.073 1.751"]}, "run_times": ["search by a learned potential (OrbMol-v2) plus a model of solvation (29 atoms): 843 s on 32 vCPUs (AMD EPYC).", "convergence of saddles, with the descents to their ends, by B3LYP-D4 in C-PCM water, in PySCF, 6 runs (29 atoms): 210 to 2,253 s each on 16 vCPUs (AMD EPYC).", "relaxation of the lowest candidates by B3LYP-D4 in C-PCM water, in PySCF, 5 runs (29 atoms): 341 to 633 s each on 16 vCPUs (AMD EPYC, Intel Xeon).", "vibrations by B3LYP-D4 in C-PCM water, in PySCF, 10 runs (29 atoms): 597 to 1,024 s each on 32 vCPUs (AMD EPYC, Intel Xeon).", "search by a learned potential (OrbMol-v2) plus a model of solvation, 3 runs (11 to 18 atoms): 30 to 238 s each on 16 vCPUs (AMD EPYC, Intel Xeon).", "relaxation of the lowest candidates by B3LYP-D4 in C-PCM water, in PySCF (18 atoms): 177 s on 8 vCPUs (AMD EPYC).", "vibrations by B3LYP-D4 in C-PCM water, in PySCF, 2 runs (14 to 18 atoms): 124 to 247 s each on 16 vCPUs (AMD EPYC).", "relaxation of the lowest candidates by B3LYP-D4 in C-PCM water, in PySCF, 4 runs (2 to 14 atoms): 12 to 144 s each on 4 vCPUs (AMD EPYC, Intel Xeon).", "vibrations by B3LYP-D4 in C-PCM water, in PySCF, 3 runs (2 to 11 atoms): 7 to 113 s each on 4 vCPUs (AMD EPYC).", "search by a learned potential (OrbMol-v2) plus a model of solvation, 2 runs (2 to 6 atoms): 11 to 99 s each on 4 vCPUs (AMD EPYC).", "def2-TZVPD single points in PySCF, in four functionals in SMD water, and in ωB97M-V also in C-PCM and a vacuum, 15 runs (2 to 29 atoms): 11 to 1,502 s each on 4 vCPUs (AMD EPYC, Intel Xeon)."]}